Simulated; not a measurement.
{"formula": "GdAlO3", "space_group": "Pnma", "property": "the electronic and static permittivities, Born charges and optical vibrations at Γ", "method": {"name": "the dielectric response, starting from the crystal as relaxed in HSE06+D3", "program": "our DFT code", "run_in": "HSE06+D3", "as_run": ["Our DFT code calculated the response to a field and the vibrations at Γ by perturbation theory in HSE06+D3, for the relaxed crystal, in its magnetic order. The force constants come from a coarser k-mesh than usual, on which soft polar vibrations come out too soft."], "by_quantity": ["birefringence: HSE06+D3, of the electrons alone, at long wavelengths; in size", "refractive index: HSE06+D3, of the electrons alone, at long wavelengths"], "in_general": "Perturbation theory gives the electronic permittivity and, except in most magnets, the Born charges. Where it can't take the ground state's functional, another stands in. Harmonic vibrations give the ions' part. Against measurements, r²SCAN's electronic permittivity was typically 5% off (HSE06's 2%), at worst 31% high or 66% low, and the top frequency 3%. Across 120 crystals, r²SCAN's static permittivity was typically 4% off below 20, and 21% above. Our DFT code gives the electrons' response and force constants. A repeat uses VASP. Our own scripts take slopes where runs give only forces or Berry phases, impose symmetry and sum rules, find the modes, and apply Gonze and Lee's formulas."}, "notes": ["Our DFT code calculated the response to a field and the vibrations at Γ by perturbation theory in HSE06+D3, for the relaxed crystal, in its magnetic order. The force constants come from a coarser k-mesh than usual, on which soft polar vibrations come out too soft."], "values": {"electronic_permittivity": 3.93, "static_permittivity": 17.6, "refractive_index": 1.983, "birefringence": 0.028, "lowest_optical_vibration_at_Γ_in_cm⁻¹": 98, "highest_vibration_at_Γ_without_the_longitudinal_shift_in_cm⁻¹": 781, "highest_vibration_at_Γ_with_the_longitudinal_shift_in_cm⁻¹": 782}, "structure": {"cell": {"a": 5.249, "b": 7.368, "c": 5.199}, "sites": [["Gd", "4c", 0.0386, 0.25, 0.4914], ["Al", "4a", 0, 0, 0], ["O", "4c", 0.4862, 0.25, 0.573], ["O", "8d", 0.2152, 0.5387, 0.7156]], "relaxed_in": "HSE06+D3", "starting_structure": "a measured one from the Crystallography Open Database"}, "notes_on_the_results": {"notes": ["Electronic permittivity ε∞, with the ions held: 3.93 along a, 3.88 along b and 3.99 along c, with a mean of 3.93. Well below the gap and above the vibrations, the mean gives a refractive index of 1.983, and the birefringence is 0.028.", "Born charges in e, as means over directions: Gd +4.05, Al +2.97, O1 −2.34 (principal values −2.57, −2.34 and −2.11), O2 −2.34.", "Static permittivity, with the ions free and the cell held: 18.3 along a, 16.9 along b and 17.6 along c, with a mean of 17.6. Of the 13.7 that the ions add to the mean, 2.94 comes from the vibration at 211 cm⁻¹ (kinetic energy 48% O, 34% Gd and 18% Al), 2.86 from that at 211 cm⁻¹ (52% O, 30% Gd and 17% Al) and 2.84 from that at 217 cm⁻¹ (50% O, 31% Gd and 19% Al). The lowest vibration that adds 0.1 or more is at 136 cm⁻¹ (90% Gd), and adds 0.30. The polar vibrations' mean frequency, weighted by what each adds and taken over inverse squares, is 244 cm⁻¹.", "Optical vibrations at Γ, without the longitudinal shift, run from 98 to 781 cm⁻¹, and number 57. The lowest one's kinetic energy is 94% Gd, and the highest one's 100% O. With the field that a long polar wave brings, the highest frequency in any direction is 782 cm⁻¹, and that vibration's kinetic energy is 66% O and 32% Al."]}, "run_times": {"this_calculation": ["Our DFT code, HSE06+D3 DFPT Γ-point phonons with their ground state (20 atoms, 24 k-points, spin-polarised): 52 min on 16 vCPUs (AMD EPYC).", "Our DFT code, HSE06 single point (20 atoms, 18 k-points, spin-polarised): 1.7 min on 16 vCPUs (Intel Xeon).", "Our DFT code, HSE06 DFPT permittivity and Born charges with their ground state (20 atoms, 18 k-points, spin-polarised): 5.3 min on 16 vCPUs (AMD EPYC).", "Together these used 16 vCPU-hours."]}}